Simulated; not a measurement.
{"formula": "VO2", "space_group": "P-1", "property": "electronic permittivity and Born charges", "method": {"name": "HSE06 perturbation theory, with the ions held, on the structure from r²SCAN+U (U = 1 eV on V), in its magnetic order", "program": "dft", "known_error": "In our tests of HSE06 on 15 magnetic insulators, beside four in which it gave no value or didn't finish, the electronic permittivity was typically 6% from the measured one, and no crystal's mean error was much over 10%, except in two compounds of Eu, whose values were 20 and 51% too high."}, "notes": ["The indices and the reflectance, at normal incidence, hold well below the gap and above the vibrations, and the polarisability is by Clausius and Mossotti's relation. A single permittivity is a mean over directions, and the single index and the reflectance follow from the mean electronic permittivity. The principal indices are listed lowest first, and the birefringence is their spread.", "Tensors have x along a and y in the plane of a and b, and a Born tensor is that of the atom at its site's listed position, with a row for each direction of the field. An element's sites are numbered in the structure's order.", "The structure's stability wasn't tested in HSE06.", "The remaining notes are on the crystal's structure and ground state.", "r²SCAN+U can choose the wrong magnetic order, or give one to a crystal that really has none.", "A U can give moments to a compound with one d electron that really has none, as it does the metal SrVO₃, and VO₂, whose ions really pair."], "caution": "Some of these results are doubtful; see the notes after them.", "structure": {"cell": {"a": 5.208, "b": 5.362, "c": 7.161, "alpha": 81.48, "beta": 69.97, "gamma": 63.04}, "sites": [["V", "1a", 0, 0, 0], ["V", "2i", 0.2098, 0.5049, 0.6192], ["V", "2i", 0.4094, 0.0164, 0.2268], ["O", "2i", 0.0603, 0.7401, 0.8109], ["O", "2i", 0.1911, 0.1804, 0.777], ["O", "2i", 0.2229, 0.2995, 0.3925], ["O", "2i", 0.3792, 0.7168, 0.4096], ["O", "2i", 0.3921, 0.8261, 0.0184]], "relaxed_in": "r²SCAN+U (U = 1 eV on V)", "starting_structure": "a calculated one from the Alexandria database"}, "values": {"electronic_permittivity": 5.68, "refractive_index": 2.38, "principal_refractive_indices": [2.253, 2.296, 2.588], "birefringence": 0.335, "reflectance_below_the_gap": 0.167, "electronic_polarisability_Å3_per_formula_unit": 4.87, "electronic_permittivity_tensor": [[5.35, -0.21, -0.3], [-0.21, 5.83, 0.75], [-0.3, 0.75, 5.87]], "born_charges_e": [{"site": "V1", "mean": 6.24, "tensor": [[8.5, -0.5, -1.11], [1.44, 4.22, 1.06], [0.19, 0.76, 6.01]]}, {"site": "V2", "mean": 5.27, "tensor": [[3.94, -0.07, -0.29], [-0.1, 6.22, 1.36], [-0.57, 0.87, 5.65]]}, {"site": "V3", "mean": 4.55, "tensor": [[3.78, -0.13, 0.14], [-0.83, 4.81, 0.36], [-0.26, 0.87, 5.07]]}, {"site": "O1", "mean": -2.68, "tensor": [[-1.65, 0.05, -0.29], [-0.37, -3.17, -2.41], [-0.64, -2.2, -3.22]]}, {"site": "O2", "mean": -2.49, "tensor": [[-2.59, 0.01, 0.9], [0.07, -2.59, 1.15], [1.03, 1.08, -2.28]]}, {"site": "O3", "mean": -2.64, "tensor": [[-1.85, 0.21, -0.44], [0.04, -3.26, -2.07], [-0.5, -1.97, -2.81]]}, {"site": "O4", "mean": -2.45, "tensor": [[-2.01, 0.03, 0.73], [0.29, -2.88, 1.21], [1.14, 1.14, -2.47]]}, {"site": "O5", "mean": -2.68, "tensor": [[-3.87, 0.15, -0.19], [0.18, -1.23, -0.13], [-0.3, -0.17, -2.95]]}]}, "measured": ["Measured on VO2 (P21/c): electronic permittivity 12 (295 K, infrared micro-transmission).", "Measured on VO2 (P21/c): electronic permittivity 9.7.", "Measured on VO2 (P21/c): refractive index 2.59.", "Measured on VO2 (P21/c): refractive index 2.51 (at 630 nm)."], "ground_state": {"method": "r²SCAN+U", "program": "dft", "energy_above_hull_meV_per_atom": 51, "magnetic_order": "ferromagnetic"}, "notes_on_the_results": {"notes": ["Where the gap without exact exchange is narrow or closed, as it is here, HSE06's electronic permittivity can be far off.", "The remaining notes are on the crystal's structure and ground state.", "The crystal lies 51 meV per atom above another structure of this formula, one from our own calculations in space group P2_1/c.", "Another structure of this formula, a measured one (COD 3000344) in space group P2_1/c, lies 42 meV per atom below the crystal."]}, "run_times": {"this_property": ["HSE06 single point (15 atoms, 60 k-points, spin-polarised): 4.4 min on 16 vCPUs (AMD EPYC).", "HSE06 DFPT permittivity and Born charges with their ground state (15 atoms, 60 k-points, further k-points of its own for the field's response, spin-polarised): 5.7 min on 32 vCPUs (AMD EPYC).", "Together these used 4.2 vCPU-hours."]}}